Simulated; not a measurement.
{"step": "RuCl2(CO)3* → RuCl2(CO)2* + CO*", "covered_by": "H*, 14 in the cell, or 13.0 a nm²", "face": "RuAl(100)", "about": "Part of a network of reactions for the thermal atomic layer deposition of RuAl on itself. The slab was cut from the crystal at rev-vdW-DF2's lattice (a = 2.993 Å), and is 8.8 Å thick, with its lowest 57% of atoms held and Al outermost. In rev-vdW-DF2 it had the lowest surface energy of 8 endings of 5 low-index faces that aren't polar, each in its smallest cell, at chemical potentials midway between those of the film's equilibria with its two neighbouring solids. In rev-vdW-DF2's tests of this slab with Cl, CO and an adatom, a finer k-mesh than the energies' moved an energy of adsorption by up to 0.02 eV (0.9%), a wider cell (where the site was the same) by 0.02 eV (0.9%), and more held layers by 0.02 eV (1.2%), where the percentages are of those energies' mean size.", "method": "Plane-wave PAW DFT in our DFT code. rev-vdW-DF2 made the structures and vibrations, from starts that learned potentials proposed, and r²SCAN+rVV10, optB88-vdW and RPBE are single points on those structures. optB88-vdW is close kin to rev-vdW-DF2, so their agreement shows little. RPBE has no dispersion, so it binds large fragments too weakly, to the slab and to each other. A star marks what is adsorbed. Energies are electronic, with no zero-point energy unless they say so. PET-MAD ran with D3 dispersion. The slab is Al48Ru36, with its lowest 48 atoms held, in a cell of 1.07 nm² by 27.5 Å, with a dipole correction. Its k-mesh is 2×2 shifted for structures and 3×3 for energies, which are extrapolated from a Gaussian smearing of 0.2 eV. Each energy had a search for lower electronic states. rev-vdW-DF2's also tested for a magnet, and the other methods have spin only where it found one. In a bond or a structure the slab's atoms are marked (s) and the layer's (l), and z is from the slab's highest atom under the layer alone. Atoms count as bonded within 1.22 times the sum of their covalent radii plus 0.1 Å, and hollows of different stacking aren't told apart. Wavenumbers are with the slab held still, so by the reduced mass the stretch of a bond to one of its atoms is too low, by up to about half where that atom is much the lighter. The layer is held still too, so the stretch of a heavy atom's bond to one of its light atoms can be several times too low. The layer's copies are spectators, and whatever the equation names is added to them. Every structure has that same count, which stay whole on the slab but are arranged anew, and its energy is taken against the layer alone, as its own search arranged it, which needn't be the lowest way. What is added can squeeze the spectators into the rest of a small cell, which can cost more than on a wide face at this coverage. Only a metal atom that is added, bare or in a complex, may bond to spectators, and not if one of its ligands is their like. Any other bond to one counts as another species, and so as another step. Whether such a layer would form, or last at a process's temperature, isn't tested here. Each reactant and product is at its lowest found, in a cell of its own with the whole layer. But RuCl2(CO)3* was sought by landing the free molecule, so a lower form may lie behind a barrier. A path may pass through such a form, and the values still count from the given one.", "the_layer_alone_in_rev-vdW-DF2": {"copies_by_their_bonds": {"H to 1 Ru": 8, "H to 1 Al": 6}}, "search": "The learned potential PET-MAD began 18 scans and 40 guesses with the bonds half made, tried tops in 112 further arrangements of the spectators, and refined the lowest. DFT tried 3 of its lowest paths, and a lower one may exist. Moves between sites, of the spectators too, are taken to be faster than the step.", "known_errors": ["Against 15 barriers of small molecules on Ru, Rh, Ir and NiAl, derived from measurements (three are those of functionals that match molecular beams, one of them RPBE), the mean absolute error was 0.41 eV (46% of the mean size) in rev-vdW-DF2, 0.50 (55%) in r²SCAN+rVV10, 0.35 (39%) in optB88-vdW and 0.16 (18%) in RPBE. On average rev-vdW-DF2 put the 7 from the gas 0.56 eV (77%) too low, the 5 splittings on the surface 0.29 eV (31%) too low and the 3 recombinations 0.28 eV (22%) too high. In rev-vdW-DF2, 29 differences between them of over 0.2 eV (0.87 on average) were 58% off, and 86% had the right sign. So rev-vdW-DF2 missed our pass mark (0.2 eV and 25%, with differences under 50% off and 85% right in sign). RPBE met it. Trends between faces are barely tested. No measured case had a halogen, a precursor or a large ligand, or was on Mo or a silicide.", "In all 26 whole reactions that were checked against tabulated enthalpies (of metal halides, carbonyls and RuO₄), all four methods put the way from the gaseous precursor to the film too far uphill, by a mean 1.6 to 1.9 eV a molecule (47% to 57% of the mean size). Their spread doesn't show this error, and how it's shared among the steps is unknown.", "That check is of clean faces. Among spectators only two values were checked, water's binding among O on Ru and CO's barrier to burning among O on Rh (with 0.44 of a layer, against the measured 0.5), and the mean absolute error was 0.18 eV (20% of the mean size) in rev-vdW-DF2, 0.33 (37%) in r²SCAN+rVV10, 0.18 (21%) in optB88-vdW and 0.27 (30%) in RPBE. These are too few for a pass.", "A lower arrangement may exist. A fragment that is no step's reactant has seldom had such a start.", "Of 161 random states and tops on covered faces, a search twice as long from another seed found one lower by over 0.1 eV for 29 (18%), by 1.12 eV at most, and only a higher one for 25. It found one for 1 of the 2 that had none.", "In 14 random cases with no spin in the narrower cells, VASP's r²SCAN+rVV10 gave the saddles' heights over their two ends within 0.008 eV of this program's on average (1.0% of their mean size), and 0.04 eV at worst."], "outcome": "The top is a saddle that was converged on DFT's forces, with a negative curvature along its mode. DFT relaxations from its two sides gave the structures before and after it. Those could stop at 0.05 eV/Å, so either may be a shelf and no true minimum.", "top_above_the_reactants_eV": {"covered": {"rev-vdW-DF2": 0.72, "r²SCAN+rVV10": 0.79, "optB88-vdW": 0.74, "RPBE": 0.71, "range": "0.08 eV, 11% of their mean size (0.07 eV without RPBE)"}}, "top_above_the_free_molecule_eV": {"covered": {"rev-vdW-DF2": -4.08, "r²SCAN+rVV10": -4.46, "optB88-vdW": -4.11, "RPBE": -2.27, "range": "2.19 eV, 59% of their mean size (0.38 eV without RPBE)", "signs": "agree"}, "clean": {"rev-vdW-DF2": -3.74, "r²SCAN+rVV10": -3.91, "optB88-vdW": -3.79, "RPBE": -2.18}}, "rise_of_the_top_from_the_clean_face_eV": {"rev-vdW-DF2": -0.34, "r²SCAN+rVV10": -0.55, "optB88-vdW": -0.32, "RPBE": -0.09, "range": "0.46 eV, 142% of their mean size (0.23 eV without RPBE)", "signs": "agree"}, "rates": {"about": "By transition-state theory, at kT/h over the highest in free energy of the top and the two sides, with no tunnelling, diffusion or count of equivalent paths. Where two fragments meet, a constant is per site, and is to be multiplied by both coverages. The adsorbate's atoms vibrate harmonically on a rigid slab, with imaginary modes and those under 50 cm⁻¹ raised to that, which understates the entropy of what is loosely bound. They leave out the layer's own vibrations and the entropy of its arrangements. The products apart have no energy here, so no rise to them is counted.", "°C": [200, 300, 400], "forward": {"rev-vdW-DF2_zero_point_change_to_the_top_eV": -0.05, "rev-vdW-DF2_prefactor_over_the_top_at_300_°C_per_s": "2.0e+13", "log10_rate_constant_per_s": {"rev-vdW-DF2": [6.2, 7.5, 8.4], "r²SCAN+rVV10": [5.3, 6.8, 7.8], "optB88-vdW": [5.9, 7.3, 8.2], "RPBE": [6.2, 7.5, 8.4], "range": [0.9, 0.7, 0.6], "range_without_RPBE": [0.9, 0.7, 0.6]}}, "from_the_gas": {"about": "Of an ideal gas that is trapped at every collision, and then either leaves or takes this step, on 15 sites a nm². It assumes a free way to where the path begins, which may be a ready hole in the layer, so the real chance may be orders of magnitude lower.", "collisions_per_site_and_s_at_10_Pa": [5000.0, 4600.0, 4200.0], "log10_chance_per_collision_if_the_way_in_is_free": {"rev-vdW-DF2": [0.0, 0.0, 0.0], "r²SCAN+rVV10": [0.0, 0.0, 0.0], "optB88-vdW": [0.0, 0.0, 0.0], "RPBE": [0.0, 0.0, 0.0], "range": [0.0, 0.0, 0.0], "range_without_RPBE": [0.0, 0.0, 0.0]}}}, "in_rev-vdW-DF2": {"apart": {"RuCl2(CO)3*": "Ru to 1 Al; O to 1 Al (×2); Cl to 1 Al (×2)"}, "along_the_path": {"before": {"eV_against_the_top_on_the_structures_mesh": -0.2, "parting_Ru1–C4_Å": 2.1, "bonded": "Ru to 2 Al; C to 1 Al (×2); O to 1 Al; Cl to 1 Al (×2)"}, "top": {"eV_against_the_top_on_the_structures_mesh": 0.0, "parting_Ru1–C4_Å": 3.06, "bonded": "Ru to 2 Al; C to 1 Al (×2); O to 1 Al; Cl to 1 Al (×2)"}, "after": {"eV_against_the_top_on_the_structures_mesh": -0.82, "parting_Ru1–C4_Å": 4.49, "bonded": "Ru to 2 Al; C to 1 Al (×2); O to 1 Al; Cl to 1 Al (×2)"}}, "at_the_top": {"bonds_to_the_slab_Å": {"Ru1–Al(s)": [2.57, 2.58], "C2–Al(s)": [2.37], "O3–Al(s)": [2.08], "C4–Al(s)": [2.33], "Cl8–Al(s)": [2.23], "Cl9–Al(s)": [2.25]}, "own_bonds_Å": {"Ru1–C2": 1.81, "C2–O3": 1.22, "C4–O5": 1.15, "Ru1–C6": 1.93, "C6–O7": 1.15, "Ru1–Cl8": 2.62, "Ru1–Cl9": 2.57}, "bader_charge_e": -2.44, "bader_charges_e": {"Ru1": 0.09, "C2": 0.51, "O3": -1.27, "C4": 0.77, "O5": -1.08, "C6": 1.0, "O7": -1.07, "Cl8": -0.7, "Cl9": -0.69}, "work_function_eV": {"the_layer_alone": 5.17, "with_it": 5.23}, "wavenumbers_cm-1": "99i 46 59 66 87 98 102 117 127 147 163 186 221 229 247 261 273 298 381 405 418 487 526 572 1624 1973 2045", "to_the_nearest_spectators_Å": ["O3–H(l) 2.63", "Cl8–H(l) 2.69", "Cl9–H(l) 2.70"], "structure_Å": "Ru1 0.00 0.00 1.71; C2 1.40 1.14 1.61; O3 2.33 1.92 1.66; C4 -1.89 2.39 1.89; O5 -1.95 2.84 2.94; C6 0.05 0.30 3.62; O7 0.11 0.51 4.74; Cl8 0.20 -2.58 2.08; Cl9 -2.44 -0.74 2.09; Al(s) -0.94 1.58 -0.08; Al(s) 1.57 -0.22 -0.32; Al(s) 3.12 2.26 -0.23; Al(s) -0.05 -2.63 -0.13; Al(s) -2.55 -1.00 -0.14; H(l) 3.65 0.19 0.19; H(l) 2.06 -2.36 0.16; H(l) -3.07 1.04 0.16"}}, "doubts": ["The barrier to getting through the layer from the gas has no estimate here, and may be what limits this step.", "Some of these results are doubtful; see the notes after them."], "notes_on_the_results": {"doubts": ["On PET-MAD 17 of 56 starts of RuCl2(CO)3* broke up, so it may split where it reaches the slab, as most of those starts put it in a ready hole in the layer. Its state is only the lowest that stayed whole."]}, "run_times": ["a search for a fragment's layers with the learned potential PET-MAD (109 atoms): 948 s on 16 vCPUs (AMD EPYC).", "anneals by molecular dynamics, and relaxations with a learned potential, and not DFT (98 atoms): 107 s on one shared H100.", "relaxations with a learned potential, and not DFT (98 atoms): 1 s on one shared H100.", "rev-vdW-DF2 relaxation of a slab in our DFT code, 5 runs (98 atoms): 33 to 88 s each on 16 vCPUs (AMD EPYC, Intel Xeon).", "rev-vdW-DF2 single point on a slab in our DFT code, with a search for lower electronic states, 4 runs (98 to 107 atoms): 29 to 492 s each on 16 vCPUs (AMD EPYC, Intel Xeon).", "a search for a fragment's poses with the learned potential PET-MAD (93 atoms): 1,838 s on 16 vCPUs (Intel Xeon).", "a search for a step's saddles with the learned potential PET-MAD, 2 runs (93 to 107 atoms): 840 to 2,398 s each on 16 vCPUs (AMD EPYC).", "a search for a fragment's poses among spectators with the learned potential PET-MAD (107 atoms): 962 s on 16 vCPUs (AMD EPYC).", "rev-vdW-DF2 search for a saddle and its ends in our DFT code, with the learned potential PET-MAD choosing the steps (107 atoms): 798 s on 16 vCPUs (AMD EPYC).", "r²SCAN+rVV10 single point on a slab in our DFT code, with a search for lower electronic states, 2 runs (98 to 107 atoms): 252 to 492 s each on 16 vCPUs (Intel Xeon).", "optB88-vdW single point on a slab in our DFT code, with a search for lower electronic states, 2 runs (98 to 107 atoms): 54 to 113 s each on 16 vCPUs (Intel Xeon).", "RPBE single point on a slab in our DFT code, with a search for lower electronic states, 2 runs (98 to 107 atoms): 36 to 45 s each on 16 vCPUs (AMD EPYC).", "rev-vdW-DF2 force constants of an adsorbate by finite differences in our DFT code, 2 runs (107 atoms): 605 to 906 s each on 16 vCPUs (Intel Xeon)."]}